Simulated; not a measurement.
{"formula": "Nb2CAs", "space_group": "P6_3/mmc", "property": "the optical frequencies, with the atoms that move in each", "method": {"name": "lattice dynamics at Γ, starting from the crystal as relaxed in B3LYP", "program": "our DFT code", "run_in": "B3LYP", "as_run": ["Our DFT code calculated the vibrations at Γ from displacements in B3LYP, for the relaxed crystal. No second code here has checked a metal's vibrations in a hybrid."], "in_general": "The harmonic frequencies at the zone centre of the primitive cell are calculated in the ground state's own method and magnetic order, for a metal or an insulator. They leave out the longitudinal shift, anharmonicity and the rest of the zone, so they can't show that a crystal is stable. Against 15 or more crystals' measurements, r²SCAN's and HSE06's highest frequency was typically 2 or 3% off, more if soft. Our DFT code gives the force constants, or VASP the forces on displaced atoms, from which our own scripts take them. The scripts impose the crystal's symmetry and the acoustic sum rule, and find the modes."}, "notes": ["Our DFT code calculated the vibrations at Γ from displacements in B3LYP, for the relaxed crystal. No second code here has checked a metal's vibrations in a hybrid."], "values": {"lowest_optical_vibration_at_Γ_in_cm⁻¹": 109, "highest_vibration_at_Γ_without_the_longitudinal_shift_in_cm⁻¹": 585}, "structure": {"cell": {"a": 3.369, "c": 11.93}, "sites": [["Nb", "4f", "1/3", "2/3", 0.5936], ["C", "2a", 0, 0, 0], ["As", "2c", "1/3", "2/3", 0.25]], "relaxed_in": "B3LYP", "starting_structure": "a calculated one from the Materials Project"}, "notes_on_the_results": {"notes": ["Optical vibrations at Γ in cm⁻¹, each with the element that has the largest share of its kinetic energy: 109 (×2, 94% Nb), 128 (×2, 63% As), 157 (97% Nb), 176 (×2, 100% Nb), 192 (58% As), 201 (×2, 73% As), 228 (×2, 63% Nb), 242 (71% As), 264 (58% Nb), 280 (100% Nb), 523 (96% C), 530 (97% C), 581 (×2, 94% C), 585 (×2, 94% C).", "Each element's frequency in cm⁻¹, if one of its atoms moved in every primitive cell, all in step, with the other atoms held, as a root mean square over sites and directions: Nb 194, C 551 and As 189. That leaves out the forces between an atom and its own copies, the nearest 3.4 Å away, so an atom that moved alone could be far faster. The root mean square of all the frequencies at Γ, with the three acoustic ones as zero, is 322 cm⁻¹."]}, "run_times": {"this_calculation": ["Our DFT code, B3LYP finite-difference Γ-point phonons with their ground state (8 atoms, 1,125 k-points): 15 min on 32 vCPUs (AMD EPYC).", "Our DFT code, r²SCAN single point with band energies (8 atoms, 576 k-points, bands at 180 k-points): 24 s on 4 vCPUs (Intel Xeon).", "Together these used 7.8 vCPU-hours."]}}